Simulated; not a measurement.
{"formula": "K3ScGe2O7", "space_group": "P6_3/mmc", "property": "refractive index and optical absorption", "method": {"name": "r²SCAN by independent particles, moved to HSE06's gap, without excitons, local fields, phonons or spin–orbit coupling", "program": "dft", "known_error": "In our tests on 54 crystals with direct gaps over 1.2 eV, it missed the refractive index measured below the gap by 3% on average, while Abbe numbers were about a quarter too high, and absorption near the edge was often only half the measured."}, "notes": ["The remaining notes are on the crystal's structure and ground state.", "The gap in r²SCAN is typically 20 to 30% too narrow, by our tests."], "values": {"refractive_index_at_long_wavelengths": 1.68, "electronic_permittivity": 2.81, "refractive_index_at_589_nm": 1.7, "birefringence_at_long_wavelengths": 0.004, "birefringence_at_589_nm": 0.005, "abbe_number": 44, "onset_of_direct_absorption_at_1_per_μm_eV": 5.52, "onset_above_band_gap_eV": 0.64, "onset_of_direct_absorption_at_10_per_μm_eV": 6.44, "direct_absorption_at_589_nm_per_μm": 0, "efficiency_of_an_ideal_solar_cell_0.5_μm_thick_by_direct_absorption_percent": 0.0}, "structure": {"cell": {"a": 5.767, "c": 14.32}, "sites": [["K", "2b", 0, 0, 0.25], ["K", "4f", "1/3", "2/3", 0.5879], ["Sc", "2a", 0, 0, 0], ["Ge", "4f", "1/3", "2/3", 0.1263], ["O", "2c", "1/3", "2/3", 0.25], ["O", "12k", 0.1676, 0.3352, 0.0897]], "relaxed_in": "r²SCAN", "starting_structure": "a guess, made by putting other elements into another crystal's structure, and relaxing or resizing it with learned potentials"}, "ground_state": {"method": "r²SCAN", "program": "dft", "energy_above_hull_meV_per_atom": 0, "magnetic_order": "none"}, "notes_on_the_results": {"notes": ["Every transition is moved up by 1.03 eV, which makes the least direct gap 4.88 eV, as in HSE06. That is also its band gap.", "The transition across r²SCAN's least direct gap, at Γ, is forbidden or nearly so: its Kane energy 2|p|²/m is under 0.01 eV. The first transition at that point whose mean Kane energy is 1 eV or more lies 0.51 eV higher.", "Direct absorption that is under 1 per μm, but can still matter in a thick piece, begins at the least direct gap of 4.88 eV.", "Some polarisation reaches 1 per μm at 5.44 eV, and at 5.70 eV all of them do, a spread of 0.26 eV. By axis, it is first reached at 5.44 eV across c and 5.70 eV along c.", "Up to 12 eV, the mean ε₂, smoothed by 0.1 eV, has peaks of 3.5 at 7.1 eV and 3.1 at 10.3 eV.", "The onsets share the error of HSE06's gap. In our tests on crystals other than halides to which it gave 4 to 6 eV, HSE06 missed 14 measured band gaps by 0.4 eV on average, nearly always too narrow, and 28 edges of absorption by as much, either way."]}, "run_times": {"this_property": ["HSE06 single point with band energies (26 atoms, 32 k-points, bands at 2 k-points): 51 s on 16 vCPUs (Intel Xeon).", "r²SCAN single point with independent-particle optics (26 atoms, 50 k-points, 203 bands, k·p interpolation between the k-points): 1.9 min on 4 vCPUs (Intel Xeon).", "r²SCAN single point with independent-particle optics (26 atoms, 50 k-points, 1 k-point for the optics, 58 empty bands): 31 s on 4 vCPUs (Intel Xeon).", "Together these used 23 vCPU-minutes."]}}